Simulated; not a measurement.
{"formula": "CdGeAs2", "space_group": "I-42d", "property": "the electronic and static permittivities, Born charges and optical vibrations at Γ", "method": {"name": "the dielectric response, starting from the crystal as relaxed in r²SCAN+rVV10", "program": "our DFT code", "as_run": ["Our DFT code calculated the response to a field by perturbation theory in r²SCAN, and the vibrations at Γ from displacements in r²SCAN+rVV10, for the relaxed crystal."], "in_general": "Perturbation theory gives the electronic permittivity and, except in most magnets, the Born charges. Where it can't take the ground state's functional, another stands in. Harmonic vibrations give the ions' part. Against measurements, r²SCAN's electronic permittivity was typically 5% off (HSE06's 2%), at worst 31% high or 66% low, and the top frequency 3%. Across 120 crystals, r²SCAN's static permittivity was typically 4% off below 20, and 21% above. Our DFT code gives the electrons' response and force constants. A repeat uses VASP. Our own scripts take slopes where runs give only forces or Berry phases, impose symmetry and sum rules, find the modes, and apply Gonze and Lee's formulas.", "caveats": ["In our tests r²SCAN's ε∞ was 7% above measurement in GaAs, but 29% in Cu₂O, whose band edge has d states."]}, "notes": ["Our DFT code calculated the response to a field by perturbation theory in r²SCAN, and the vibrations at Γ from displacements in r²SCAN+rVV10, for the relaxed crystal."], "caution": "Some of these results are doubtful; see the notes after them.", "values": {"electronic_permittivity": null, "static_permittivity": null, "refractive_index": null, "birefringence": null, "lowest_optical_vibration_at_Γ_in_cm⁻¹": null, "highest_vibration_at_Γ_without_the_longitudinal_shift_in_cm⁻¹": null, "highest_vibration_at_Γ_with_the_longitudinal_shift_in_cm⁻¹": null}, "structure": {"cell": {"a": 5.956, "c": 11.243}, "sites": [["Cd", "4a", 0, 0, 0], ["Ge", "4b", 0, 0, 0.5], ["As", "8d", 0.2784, 0.25, 0.125]], "relaxed_in": "r²SCAN+rVV10", "starting_structure": "a calculated one from the Materials Project"}, "notes_on_the_results": {"notes": ["This tool's values are printed only as calculated, and are too unsure to count as results. In r²SCAN+rVV10 the least direct gap is only 0.16 eV, under our limit of 0.3 eV, below which the response to a field may not be converged. The response to a field didn't converge with the k-points. Our DFT code puts the error of ε∞ at 23.", "Electronic permittivity ε∞, with the ions held: 14.10 in the plane of a and b and 15.60 along c, with a mean of 14.60. Well below the gap and above the vibrations, the mean gives a refractive index of 3.821, and the birefringence is 0.195, with the higher index for a field along c. In r²SCAN, whose gaps are usually too narrow, the least direct gap is only 0.16 eV, so the index and the figures that follow from it may be too large. In our tests r²SCAN's ε∞ was 7% above measurement in GaAs, but 29% in Cu₂O, whose band edge has d states.", "Born charges in e, as means over directions: Cd +2.17 (principal values +1.87, +2.32 and +2.32), Ge +2.00, As −2.09.", "Static permittivity, with the ions free and the cell held: 16.5 in the plane of a and b and 17.6 along c, with a mean of 16.9. Of the 2.27 that the ions add to the mean, 0.66 comes from the vibration at 267 cm⁻¹ (kinetic energy 53% Ge and 46% As), 0.40 from that at 202 cm⁻¹ (73% As and 23% Cd) and 0.39 from that at 157 cm⁻¹ (49% Cd, 30% Ge and 22% As). The lowest vibration that adds 0.1 or more is at 93 cm⁻¹ (40% As, 38% Ge and 23% Cd), and adds 0.13. The polar vibrations' mean frequency, weighted by what each adds and taken over inverse squares, is 174 cm⁻¹. That leaves out those under 70 cm⁻¹, which together add only 0.05.", "Optical vibrations at Γ, without the longitudinal shift, in cm⁻¹: 44* (×2), 70*, 72, 93* (×2), 157* (×2), 185, 191, 193, 198* (×2), 202*, 206, 253, 254* (×2), 266*, 267* (×2). Those marked * are infrared-active. The lowest one's kinetic energy is 61% Cd and 33% As, and the highest one's 53% Ge and 46% As. With the field that a long polar wave brings, the highest frequency in any direction is 277 cm⁻¹."], "on_the_method": {"caveats": ["This tool's values are printed only as calculated, and are too unsure to count as results.", "In r²SCAN, whose gaps are usually too narrow, the least direct gap is only 0.16 eV, so the index and the figures that follow from it may be too large."]}}, "run_times": {"this_calculation": ["Our DFT code, r²SCAN+rVV10 finite-difference Γ-point phonons with their ground state (8 atoms, 200 k-points): 2.0 min on 16 vCPUs (AMD EPYC).", "Our DFT code, r²SCAN DFPT permittivity and Born charges with their ground state (8 atoms, 200 k-points, 800-point k-mesh for the field's response in a reduced basis): 3.2 min on 16 vCPUs (AMD EPYC).", "Our DFT code, r²SCAN DFPT permittivity and Born charges with their ground state (8 atoms, 800 k-points, 1,920-point k-mesh for the field's response in a reduced basis): 15 min on 32 vCPUs (Intel Xeon).", "Together these used 9.2 vCPU-hours."]}}